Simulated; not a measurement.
{"formula": "MgZn2O3", "space_group": "Cc", "property": "large polarons", "method": {"name": "r²SCAN, by Fröhlich's model and Feynman's solution of it, from the band masses, the Born charges and the vibrations at Γ", "program": "dft", "known_error": "In our tests on six simple semiconductors and halides, the electrons' coupling lay within 20% of the value that follows from measurements in five (listed by Devreese, arXiv:cond-mat/0004497) and was half of it in CuCl (whose measured phonon we took from memory), and holes, edges of d or f bands and compounds of Pb, Bi or Po weren't tested."}, "notes": ["Masses are in electron masses, at the polar phonons' energy from each band edge, and α is the Fröhlich coupling. The model leaves out short-range forces, which can trap a carrier whatever its α.", "The remaining notes are on the crystal's structure and ground state.", "The gap of an oxide of Zn, Cd, In or tetravalent Sn in r²SCAN is often half the real one."], "caution": "Some of these results are doubtful; see the notes after them.", "values": {"electron_frohlich_coupling": 0.993, "electron_polaron_binding_meV": 74, "electron_polaron_mass_m_e": 0.33, "hole_frohlich_coupling": 2.93, "hole_polaron_binding_meV": 226, "hole_polaron_mass_m_e": 4.0, "mean_longitudinal_polar_phonon_meV": 74}, "structure": {"cell": {"a": 5.576, "b": 9.65, "c": 5.587, "beta": 109.62}, "sites": [["Mg", "4a", 0, 0.0844, 0], ["Zn", "4a", 0.0005, 0.2495, 0.5022], ["Zn", "4a", 0.0031, 0.4174, 0.0023], ["O", "4a", 0.3742, 0.0837, 0.1265], ["O", "4a", 0.377, 0.25, 0.6264], ["O", "4a", 0.3783, 0.4184, 0.1275]], "relaxed_in": "r²SCAN", "starting_structure": "a calculated one from the Alexandria database"}, "ground_state": {"method": "r²SCAN", "program": "dft", "energy_above_hull_meV_per_atom": 47, "magnetic_order": "none"}, "notes_on_the_results": {"notes": ["ε∞ is 3.69 and ε₀ is 7.60, and 1/ε∞ − 1/ε₀, as a mean over directions, is 0.139. The longitudinal polar modes that screen most lie between 62 and 79 meV.", "Electrons, at Γ: the conductivity mass is 0.27, and α uses ⟨√m⟩² = 0.27. Summed over the polar modes, α is 0.99, and with a mean phonon of 74 meV the length √(ħ/2mω) is 13.7 Å. The polaron is bound by 74.4 meV, and its mass is 0.33.", "Holes, at Γ: the conductivity mass is 2.1, and α uses ⟨√m⟩² = 2.4, over 2 bands. Summed over the polar modes, α is 2.93, and with a mean phonon of 74 meV the length √(ħ/2mω) is 4.6 Å. The polaron is bound by 226 meV, and its mass is 4.0. The bands' mixing, which is left out, would make the polaron heavier. By direction and band, the masses run from about 1.6 to 5.8 or more, so one mass stands for them only roughly. So heavy a carrier, with so short a length, may really be a small polaron, which this model doesn't describe.", "The remaining notes are on the crystal's structure and ground state.", "Learned potentials relaxed some other structures of this formula and put them higher, and DFT didn't calculate them, so one may still be lower."]}, "run_times": {"this_property": ["r²SCAN DFPT Γ-point phonons, permittivity and Born charges with their ground state (12 atoms, 96 k-points, further k-points of its own for the field's response): 63 s on 16 vCPUs (AMD EPYC).", "r²SCAN single point with band energies (12 atoms, 4×4×4 k-mesh, bands at 105 k-points): 29 s on 4 vCPUs (AMD EPYC).", "Together these used 19 vCPU-minutes."]}}